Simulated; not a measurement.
{"formula": "Ni3MnSe6", "space_group": "R3", "property": "orbital make-up of the electronic states", "method": {"name": "r²SCAN, with Löwdin's projections of the states", "program": "our DFT code", "known_error": "In our tests on 61 crystals, our DFT code and VASP agreed within 0.05 eV on a centre and 1 point on a share nine times in ten, but another choice of orbitals often changes a share by 10 to 60% of itself, and typically moves a centre by 0.1 eV, or by 0.3 for an early metal's d and 0.7 for a metal's p."}, "notes": ["Our DFT code projects the states on free atoms' orbitals, made orthogonal by Löwdin's method, and our own script averages over energy, so counts and shares are approximate.", "A shell's centre is the mean energy of the middle 80% of its filled states, over all its element's atoms, and its marks are the means around their 10% and 90% points. Its count includes its share of the bonds, so a formally empty shell has one too.", "Energies are from the Fermi level, and states are counted down to −12 eV, or −17 for Se 4p. A shell may have gaps between its marks, so its centre is a mean and needn't be a level. Weight in a distant band can pull a mark far out, and the centre too.", "Densities of states are of both spins, and are converged to about 5%, except beside narrow peaks and in dips. Those at the Fermi level are averaged over about 0.1 eV, so beside a steep edge they take in its tail.", "The rest of the states lies in shells that aren't named, such as most elements' outer s, or in no orbital, as between the atoms. Most metals' empty p shells aren't projected on, so their neighbours' counts and shares take in part of that weight.", "These states are calculated without spin–orbit coupling, which would split Se 4p.", "The remaining notes are on the crystal's structure and ground state.", "A non-collinear magnetic order, of which none was calculated, may be lower.", "Without a U, r²SCAN can turn an insulating sulfide or selenide with moments into a metal, as r²SCAN did GaV₄S₈ in our tests, though most such metals had no gap in HSE06 either.", "r²SCAN can give a metal moments that are too large, or that the real one lacks, and can choose the wrong order."], "caution": "The crystal's structure or ground state is in some doubt; see the notes after the results.", "values": {"filled_shells": {"Ni 3d": {"electrons_per_atom": 8.6, "centre_eV": -2.5, "lower_mark_eV": -4.4, "upper_mark_eV": -1.2}, "Mn 3d": {"electrons_per_atom": 5.4, "centre_eV": -3.39, "lower_mark_eV": -5.0, "upper_mark_eV": -1.4}, "Se 4p": {"electrons_per_atom": 4.5, "centre_eV": -3.63, "lower_mark_eV": -6.1, "upper_mark_eV": -0.9}}, "states_at_the_fermi_level_per_eV_per_atom": 0.37, "mean_states_per_eV_per_atom_in_ranges_from_the_fermi_level": {"−1.5 to 0 eV": 0.61, "−0.3 to 0 eV": 0.43, "0 to 0.3 eV": 0.48, "0 to 1.5 eV": 0.6}, "shares_at_the_fermi_level_percent": {"Se 4p": 54, "Ni 3d": 33, "Mn 3d": 8, "the rest": 5}, "states_at_the_fermi_level_per_eV_per_atom_of_its_element": {"Ni 3d": 0.41, "Mn 3d": 0.31, "Se 4p": 0.34}}, "structure": {"cell": {"a": 6.207, "c": 16.355}, "sites": [["Ni", "3a", 0, 0, 0], ["Ni", "3a", 0, 0, 0.1917], ["Ni", "3a", 0, 0, 0.5013], ["Mn", "3a", 0, 0, 0.6912], ["Se", "9b", 0.0041, 0.6883, 0.5946], ["Se", "9b", 0.0092, 0.3092, 0.0964]], "relaxed_in": "r²SCAN", "starting_structure": "a calculated one from the Alexandria database"}, "ground_state": {"method": "r²SCAN", "program": "our DFT code", "energy_above_hull_meV_per_atom": 81, "magnetic_order": "antiferromagnetic", "kind_of_order_is_decided_in_this_method": false}, "notes_on_the_results": {"notes": ["Within 1.5 eV of the Fermi level the density of states, per eV and atom and averaged over about 0.1 eV, is highest (0.99) at the lower end of that range. Within 1.5 eV of the Fermi level it is lowest (0.36) at −0.05 eV.", "The remaining notes are on the crystal's structure and ground state.", "The magnetic order is undecided, since the lowest states are too close to rank with confidence.", "In its magnetic order, a distortion strains the crystal by up to 0.3% and shifts atoms by up to 0.03 Å, which is averaged out in the structure that is given."]}, "run_times": {"this_property": ["Our DFT code, r²SCAN single point with density of states (20 atoms, 196 k-points, 1,008-point k-mesh for the density of states, spin-polarised): 13 min on 16 vCPUs (AMD EPYC)."]}}